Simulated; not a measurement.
{"formula": "Hf5Co4Ru", "space_group": "P4/mmm", "property": "electric field gradients and quadrupole couplings", "method": {"name": "r²SCAN", "program": "our DFT code", "known_error": "In our tests on 74 crystals, none a known magnet or with a U, 83 quadrupole couplings lay typically 10% from the measured ones, but small ones can be far off, and in four salts with nearly degenerate d orbitals Fe's Mössbauer splittings were mostly 1.6 to 3 times too large."}, "notes": ["The gradients are for atoms at rest. Vzz is the tensor's principal value of largest size. A coupling is the size of eQVzz/h, for the isotope's tabulated quadrupole moment Q (Stone, IAEA, INDC(NDS)-0833, 2021). A site's number counts its element's sites in the structure's order.", "Spin–orbit coupling is left out, which can move the gradients at and beside Hf. In our tests it moved some heavy elements' by next to nothing, and Bi's in Bi₂Se₃ by over half.", "The gradients are those of the magnetic state, whose order, uneven filling of the orbitals or slight distortion can give a site a gradient or an asymmetry that the structure's symmetry forbids. Where it makes a site's atoms differ, the largest is given. An NQR line leaves out the hyperfine field of that order, which would split it.", "The remaining notes are on the crystal's structure and ground state.", "r²SCAN puts the magnetic metals Cr, Fe and Co too low in energy beside many of their compounds, so one that has been made can seem unstable, most of all where that element is among its competing phases.", "r²SCAN can give a metal moments that are too large, or that the real one lacks, and can choose the wrong order."], "caution": "Some of these results are doubtful; see the notes after them.", "structure": {"cell": {"a": 3.183, "c": 15.916}, "sites": [["Hf", "1a", 0, 0, 0], ["Hf", "2g", 0, 0, 0.1988], ["Hf", "2g", 0, 0, 0.3972], ["Co", "2h", 0.5, 0.5, 0.0988], ["Co", "2h", 0.5, 0.5, 0.2982], ["Ru", "1d", 0.5, 0.5, 0.5]], "relaxed_in": "r²SCAN", "starting_structure": "a calculated one from the Alexandria database"}, "values": {"sites": {"Hf1": {"Vzz_1e21_V_per_m2": null}, "Hf2": {"Vzz_1e21_V_per_m2": -0.65, "asymmetry": 0.0, "isotope": "177Hf", "quadrupole_coupling_size_MHz": 53.0, "highest_NQR_line_MHz": 11.4}, "Hf3": {"Vzz_1e21_V_per_m2": 0.37, "asymmetry": 0.0, "isotope": "177Hf", "quadrupole_coupling_size_MHz": 29.9, "highest_NQR_line_MHz": 6.4}, "Co1": {"Vzz_1e21_V_per_m2": -0.27, "asymmetry": 0.0, "Vzz_axis": "along c", "isotope": "59Co", "quadrupole_coupling_size_MHz": 2.71, "highest_NQR_line_MHz": 0.581}, "Co2": {"Vzz_1e21_V_per_m2": 0.13, "asymmetry": 0.0, "Vzz_axis": "along c", "isotope": "59Co", "quadrupole_coupling_size_MHz": 1.29, "highest_NQR_line_MHz": 0.277}, "Ru": {"Vzz_1e21_V_per_m2": 0.9, "asymmetry": 0.0, "isotope": "101Ru", "quadrupole_coupling_size_MHz": 9.98, "highest_NQR_line_MHz": 2.99}}}, "ground_state": {"method": "r²SCAN", "program": "our DFT code", "energy_above_hull_meV_per_atom": 8, "magnetic_order": "ferromagnetic"}, "repeats": [{"of": "a calculation of field gradients", "report": ["Where the record gives no value, any figure that this repeat has for it isn't a value either.", "Electric field gradients at Co, by VASP in r²SCAN, for the crystal at rest. Vzz is the tensor's principal value of largest size, in 10²¹ V/m², and η its asymmetry. C_Q is the size of eQVzz/h, for ⁵⁹Co, which has spin 7/2 and Q = +420 mb. Every atom is held where it was in our DFT code's calculation of the field gradients.", "Co1: Vzz = −0.26 along c and η = 0, so ⁵⁹Co has C_Q = 2.59 MHz and its highest NQR line at 0.556 MHz.", "Co2: Vzz = +0.156 along c and η = 0, so ⁵⁹Co has C_Q = 1.58 MHz and its highest NQR line at 0.339 MHz. A coarser mesh of k-points changes it by 23%.", "Of these sites Co1 counts, since its gradient is the largest.", "Vzz at other sites: Hf1 +0.44, Hf2 −0.57, Hf3 +0.34, Ru +0.74. Vzz at Hf1 and Ru is unsure, since it changes much with the k-points.", "Spin–orbit coupling is left out, which can move the gradients at and beside Hf.", "In our tests in r²SCAN, gradients of under 10²¹ V/m² differed between the two codes by 0.09 × 10²¹ or more at one site in ten.", "The number of sites follows from the structure, which the repeat holds, so it isn't checked."]}], "notes_on_the_results": {"notes": ["In 10²¹ V/m², Vzz comes out as +0.49 (asymmetry 0.00) at Hf1. That isn't given as a value, since it changes much with the k-points.", "At Co2, a coarser mesh of k-points changes the gradient by 29%.", "By Löwdin's projections, Co1's d orbitals hold 7.76 electrons, and dxy + dx²−y² − (dxz + dyz)/2 − dz² is 0.00, with z along the axis of Vzz; Co2's d orbitals hold 7.77 electrons, and dxy + dx²−y² − (dxz + dyz)/2 − dz² is −0.02, with z along the axis of Vzz. These counts move charge from anions to cations, so they compare only between sites with like neighbours, and to about 0.03 electron. A positive imbalance makes Vzz more positive, but uneven p orbitals, which aren't counted, often outweigh it.", "At Hf2, Hf3 and Ru, a coarser mesh of k-points may change the gradient by up to a quarter, or by 0.04 × 10²¹ V/m² where it is small."]}, "run_times": {"this_property": ["Our DFT code, r²SCAN single point with electric field gradients, 2 runs (10 atoms, spin-polarised): 41 s (1,176 k-points) and 2.6 min (2,592 k-points) on 16 vCPUs.", "Our DFT code, r²SCAN single point (10 atoms, 512 k-points, spin-polarised): 89 s on 4 vCPUs (AMD EPYC).", "Together these used 59 vCPU-minutes."]}}